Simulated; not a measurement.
{"formula": "Ni9IrPt2", "space_group": "P4/mmm", "property": "magnetic ground state among collinear orders", "method": {"name": "r²SCAN", "program": "dft", "known_error": "On metals of V to Ni other than oxides and halides in our tests, it told rightly whether a magnet has a net moment or is an antiferromagnet in 82 of 96, made strong magnets' net moments 14% too large on average, and gave moments to 13 of 22 that have no magnetic order. Its competing phases and elements may have used any of our builds. Put on one zero, their energies agreed within 0.13 meV per atom in nine of ten, but about one magnetic run in fifty ended in another state."}, "notes": ["The moments are spins alone, and a site's is that within a sphere whose radius is about 0.4 of its atom's shortest bond.", "A label such as Ni1 counts that element's sites, in the structure's order.", "The values with spin–orbit coupling rest on a further run, with no atom moved and the spins started along c. All the others leave it out.", "Moments that are too large can reverse the polarisation's sign, as they do in iron.", "In our tests r²SCAN made most magnetic metals' net moments too large, a few by over half. A weak moment can be several times too large, and even a large one may not be real.", "The magnetic orders were compared without spin–orbit coupling, which is strong on Ir, and can change which is lowest."], "caution": "Some of these results are doubtful; see the notes after them.", "structure": {"cell": {"a": 3.615, "c": 10.853}, "sites": [["Ni", "1a", 0, 0, 0], ["Ni", "2e", 0, 0.5, 0.5], ["Ni", "2g", 0, 0, 0.3299], ["Ni", "4i", 0, 0.5, 0.1637], ["Ir", "1c", 0.5, 0.5, 0], ["Pt", "2h", 0.5, 0.5, 0.334]], "relaxed_in": "r²SCAN", "starting_structure": "a calculated one from the Alexandria database"}, "values": {"magnetic_order": "ferromagnetic", "kind_of_order_is_decided_in_this_method": true, "net_moment_μB_per_formula_unit": 9.29, "magnetisation_T": 0.76, "site_moments_μB": {"Ni1": 0.93, "Ni2": 0.92, "Ni3": 0.91, "Ni4": 0.94, "Ir": 0.86, "Pt": 0.34}, "spin_polarisation_at_fermi_level_percent": -71, "with_spin_orbit": {"sizes_of_spin_moments_μB": {"Ni": 0.92, "Ir": 0.84, "Pt": 0.34}, "net_spin_moment_μB_per_formula_unit": 9.29}, "without_it_on_the_same_k_points": {"sizes_of_spin_moments_μB": {"Ni": 0.95, "Ir": 0.9, "Pt": 0.35}, "net_spin_moment_μB_per_formula_unit": 9.59}, "list_of_orders": [{"order": "parallel spins", "energy_meV_per_magnetic_atom": 0}, {"order": "spins opposed in none of the Ni1–Ni4 pairs at 2.53 Å, all of the Ni3–Ni4 pairs at 2.55 Å and none of the Ni4–Ni4 pairs at 3.55 Å (0.4 to 0.9 μB on Ni, 0.5 μB on Ir and 0.2 μB on Pt)", "energy_meV_per_magnetic_atom": 61}, {"order": "spins opposed in half of the Ni1–Ni4 pairs at 2.53 Å, half of the Ni3–Ni4 pairs at 2.55 Å and none of the Ni4–Ni4 pairs at 3.55 Å (0.6 μB on Ni, no moment on Ir and no moment on Pt)", "energy_meV_per_magnetic_atom": 70}]}, "ground_state": {"method": "r²SCAN", "program": "dft", "energy_above_hull_meV_per_atom": 12}, "notes_on_the_results": {"notes": ["By their coarse meshes of k-points, the list's energies can be several meV off.", "The polarisation is averaged over about 0.1 eV, and is negative since it favours the minority spin.", "This is the lowest state found from 41 collinear starts. The list's distances and energies, per Ni or Ir atom, are from rougher runs with fewer k-points, on the structure relaxed from parallel spins. The list leaves out further states, from +71 up."]}}